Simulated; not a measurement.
{"formula": "Na3In3SnS8", "space_group": "R-3m", "property": "Bader charges", "method": {"name": "r²SCAN, with Bader's analysis of the density", "program": "our DFT code", "known_error": "In our tests on over 100 crystals, our DFT code's and VASP's mean charges of an element differed by 0.01 e in the median, and by about 0.3 e at most, in perchlorates, where our DFT code's match a calculation with all the electrons."}, "notes": ["Sites are numbered by element in the order of the structure's list, and are given only where an element's atoms differ by 0.05 e or more.", "A Bader charge is not an oxidation state: in a salt it's usually smaller, and in an alloy it also counts how the atoms share the space.", "Our own script averages the atoms' charges, and gives any maximum of the density on a bond between two like atoms of a non-metal or metalloid to those atoms.", "The values leave out spin–orbit coupling.", "The remaining notes are on the crystal's structure and ground state.", "The gap in r²SCAN is typically 20 to 30% too narrow, by our tests."], "structure": {"cell": {"a": 7.568, "c": 20.202}, "sites": [["Na", "9d", 0.5, 0, 0.5], ["In", "9e", 0.5, 0, 0], ["Sn", "3a", 0, 0, 0], ["S", "6c", 0, 0, 0.261], ["S", "18h", 0.1627, 0.8373, 0.0719]], "relaxed_in": "r²SCAN", "starting_structure": "a calculated one from the Alexandria database"}, "values": {"mean_charges_e": {"Na": 0.87, "In": 1.47, "Sn": 1.7, "S": -1.09}, "charges_of_unlike_sites_e": {"S1": -1.15, "S2": -1.07}, "mean_basin_volumes_Å3": {"Na": 9.5, "In": 15.0, "Sn": 14.5, "S": 30.5}}, "ground_state": {"method": "r²SCAN", "program": "our DFT code", "energy_above_hull_meV_per_atom": 0, "magnetic_order": "none"}, "run_times": {"this_property": ["Our DFT code, r²SCAN single point with Bader charges (15 atoms, 5×5×5 k-mesh): 14 s on 4 vCPUs (AMD EPYC)."]}}